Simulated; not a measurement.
{"formula": "In2TiO5", "space_group": "Pnma", "property": "pair of antisites", "of": {"defect": "In and Ti on each other's sites", "charge": 0}, "method": {"name": "r²SCAN supercell, relaxed in a fixed cell", "program": "dft", "known_error": "It wasn't checked against measurement; in seven tests a larger cell changed it by up to 0.34 eV, and may change it by more where the two atoms aren't neighbours or leave their sites."}, "notes": ["Two nearby atoms of unlike elements, from among In and Ti, were exchanged in a supercell of 128 atoms that repeats every 10.1 Å, and all atoms were relaxed in the fixed cell.", "Only the neutral defect was calculated, though in a crystal with a gap a charged one may cost less.", "An element's sites are numbered in the order in which the structure lists them.", "The remaining notes are on the crystal's structure and ground state.", "The gap in r²SCAN is typically 20 to 30% too narrow, by our tests."], "values": {"energy_to_exchange_two_nearby_atoms_eV": 1.86}, "structure": {"cell": {"a": 7.277, "b": 3.5, "c": 14.955}, "sites": [["In", "4c", 0.0999, 0.25, 0.0835], ["In", "4c", 0.1725, 0.25, 0.7395], ["Ti", "4c", 0.1088, 0.25, 0.4222], ["O", "4c", 0.2411, 0.25, 0.3195], ["O", "4c", 0.3464, 0.25, 0.4957], ["O", "4c", 0.3714, 0.25, 0.1487], ["O", "4c", 0.4264, 0.25, 0.9545], ["O", "4c", 0.4391, 0.25, 0.6756]], "relaxed_in": "r²SCAN", "starting_structure": "a calculated one from the Materials Project"}, "ground_state": {"method": "r²SCAN", "program": "dft", "energy_above_hull_meV_per_atom": 0, "magnetic_order": "none"}, "notes_on_the_results": {"notes": ["The cheapest pair is In2–Ti (3.61 Å), whose exchange takes 1.86 eV.", "The mean distance to the atoms that were nearest to each site goes from 2.20 to 2.03 Å with Ti on In2's site (6 O, which end at 1.83 to 2.20 Å) and from 1.88 to 2.05 Å with In on Ti's site (4 O, which end at 1.99 to 2.15 Å). The only distance that shortens by 0.4 Å or more, to under 3.6 Å, is O–O, from 3.50 to 3.01 Å.", "The crystal's gap in r²SCAN is 2.75 eV, and the swap leaves no level deep in it, and no free electrons or holes.", "A learned potential (PET-OMat) gave DFT its first guesses, and found no other low minimum by pushing the atoms around this pair, leaving aside any in which it goes back. Also relaxed: In1–Ti (3.66 Å) from a pushed guess, 0.48 eV higher; In1–Ti (3.57 Å), 0.50 eV higher; In1–Ti (3.66 Å) from its first guess, 0.56 eV higher; In1–Ti (3.70 Å), 0.59 eV higher."]}, "run_times": {"this_property": ["The learned potential PET-OMat, relaxations of a supercell with an antisite pair (128 atoms, 4 defect positions): 1.7 min on 16 vCPUs (Intel Xeon).", "r²SCAN relaxation in a fixed cell, 6 runs (128 atoms, 4 k-points): from 41 s (5 steps) to 85 s (7 steps) on 16 vCPUs (AMD EPYC), summing to 6.1 min.", "r²SCAN single point, 11 runs (128 atoms): from 47 s (4 k-points, spin-polarised) to 1.7 min (16 k-points) on 16 vCPUs (AMD EPYC), summing to 11 min.", "r²SCAN single point, 2 runs (32 atoms): 19 s (64 k-points) and 22 s (16 k-points) on 4 vCPUs.", "Together these used 5.1 vCPU-hours.", "Its runs, timed or not, include those on the perfect crystal."]}}